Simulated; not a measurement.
{"title": "Later ligand exchange, on β-Si₃N₄(0001) with 6.0 NH₂ and 6.0 NH per nm²: first AlMe₂(OiPr) monomer binds at N–H and loses Me as CH₄; and in this step the grafted group loses Me as CH₄ to another N–H", "sort": "later ligand exchange", "process": "Steps of this sort occur in a precursor's half-cycle of atomic layer deposition. These molecules and this surface are one of many combinations that were calculated for comparison, and need not be a working process.", "equation": "N–H* + N–AlMe(OiPr)* → (N)₂Al(OiPr)* + CH₄", "notation": "A star marks what is bound to the surface. The atoms before a grafted atom count the surface's hydrogens that its ligands have taken, and it may be bonded to more. Me is methyl and OiPr is isopropoxo.", "surface": "β-Si₃N₄(0001) with 6.0 NH₂ and 6.0 NH per nm², carrying the product of N–H* + AlMe₂(OiPr) → N–AlMe(OiPr)* + CH₄. Its Al atom is bonded to one N and two NH₂ of the face's own", "molecules": ["AlMe₂(OiPr), isopropoxodimethylaluminium (DMAI)", "CH₄, methane"], "series": [{"series": "on several surfaces: first AlMe₂(OiPr) monomer binds at X–H and loses Me as CH₄; and in this step the grafted group loses Me as CH₄ to another X–H", "what_changes": "the surface", "here": "β-Si₃N₄(0001) with 6.0 NH₂ and 6.0 NH per nm²"}, {"series": "on β-Si₃N₄(0001) with 6.0 NH₂ and 6.0 NH per nm²: first a precursor of Al binds at N–H and loses Me as CH₄; and in this step the grafted group loses Me as CH₄ to another N–H", "what_changes": "the rest of the precursor", "here": "AlMe₂(OiPr) monomer"}, {"series": "on β-Si₃N₄(0001) with 6.0 NH₂ and 6.0 NH per nm²: AlMe₂(OiPr) monomer loses one Me after another, the first as it arrives from the gas", "what_changes": "the number of ligands already lost", "here": 1}], "method": {"slab": "The slab was cut from the bulk crystal, with five atomic planes. Its lowest layers are held at the bulk's places, and their cut bonds are capped with H. Its top was annealed with the learned potential PET-MAD-S 1.6, and r²SCAN+rVV10 then chose among several forms. The cell has r²SCAN+rVV10's own lattice constants. The crystal's own narrow channels run straight through the slab, to its held back. For this record DFT relaxed all but the 60 held atoms of the slab's 174 (AlSi₄₅C₄H₅₄N₆₉O), in a periodic cell of 13.16 by 13.16 Å at 120° (1.50 nm²) that is 25 Å high. Any DFT that went into making the slab beforehand, as for its lattice constants, was done in our DFT code, another plane-wave PAW code.", "dft": "Plane-wave PAW DFT in VASP 6.6.1, with a cutoff of 500 eV, the Γ point alone, Gaussian smearing of 0.01 eV and a dipole correction. Each gas is one molecule in a box, at the same cutoff. The PAW datasets are VASP's Al, C_GW_new, H_GW, N_GW_new, O_GW_new and Si, whose projectors are applied in real space on slabs. Structures were converged on r²SCAN+rVV10's own forces, to 0.03 eV/Å unless a doubt says otherwise, by our optimiser, in which a learned potential only chooses the next point. Each energy is then a single point from a fresh start, with its total moment held at a whole number. Where a closed shell on a slab had orbitals that polarise easily, or a narrow gap, a start with opposed moments was tried too, and a triplet if that won, if the gap was narrow or, in r²SCAN+rVV10, if one atom had filled and empty levels close together. A molecule with a small gap was tried at other total moments. Other methods began from r²SCAN+rVV10's moments, and on a slab kept an open shell's total. The lowest state is given, and that search can miss a lower one. The values in HSE06-D3(BJ), rev-vdW-DF2 and RPBE are such single points on r²SCAN+rVV10's structures, and not those methods' own minima or saddles. RPBE has no dispersion term, so can put a state that dispersion binds, as it does a large adsorbed molecule, far too high. Short launches in RPBE start each run, seed its spins, and print the charges of r²SCAN+rVV10's orbitals, which they then hold still. Their energies and forces, of which VASP can warn, aren't used.", "search": "Paths were searched with the potential PET-MAD (PET-MAD-S 1.6, learned from r²SCAN without spin), with D3(BJ) added. From 6 choices of reacting atoms it relaxed 297 poses with the bonds half made, tried to climb from 50 of them to saddles, and drove the bonds from 20 other starts, and found 54 paths, repeats included. The choices were of these sorts: at an NH₂ bonded to one Al and one Si, with that group's own hydrogen; at an NH₂ bonded to one Si, with that group's own hydrogen; at an NH bonded to two Si, with that group's own hydrogen; at an NH₂ bonded to one Al and one Si, with the proton of a neighbour, an NH bonded to two Si; at an NH bonded to two Si, with the proton of a neighbour, an NH₂ bonded to one Si. A second learned potential made 180 further searches for saddles. 6 of the lowest paths were then tried in DFT. The record gives one that runs downhill from the gas if there is one, and otherwise the lowest, preferring those without side reactions. Each saddle has a negative curvature in DFT, and was followed down on both sides. A lower path, or another reaction altogether, may exist.", "clusters": "A value “on a cluster” is the slab's in HSE06-D3(BJ), plus the named method's less HSE06-D3(BJ)'s on CH27AlN10OSi7, which is cut from each structure around the reacting atoms, with H on its 17 cut bonds. A gas is its own cluster. Those runs are PySCF's, all-electron and scalar-relativistic (X2C), with density fitting and no counterpoise correction. The functionals are in x2c-TZVPPall with added diffuse functions, and the VV10 and rVV10 terms are evaluated on densities that were converged without them. Whatever the cluster leaves out, such as most of a molecule's binding by dispersion, stays the hybrid's. As a test of the cut, the change from r²SCAN+rVV10 to HSE06-D3(BJ) in the barrier differs by 0.04 eV between cluster and slab, or 4% of that value. In six other cases, ωB97M-V's values on a cluster lay a mean 0.07 eV (6%) from its values on the whole slab in our DFT code, mostly binding more, and 0.19 eV (25%) for one adsorption.", "zero_point_terms": "They are harmonic, from the vibrations of 18 atoms at and around the reacting bonds, with all the others held. Each is for r²SCAN+rVV10's own states, and needn't suit a method whose value is between others. DFT's are from central differences of 0.03 Å, which soften the turning of an X–H, so that a free H₂'s or HF's reads up to about 200i cm⁻¹. "}, "known_errors": ["This sort of step missed our check against measurements. Against 4 measured apparent activation energies, of silanes with silica's OH and of water with Al–CH₃, with zero-point terms added, r²SCAN+rVV10 was off by 0.27 eV on average (31% of their mean size), and too low in 2. On the same structures the error was 0.26 eV (30%) in HSE06-D3(BJ), 0.28 eV (33%) in rev-vdW-DF2, 0.48 eV (56%) in RPBE. Of 5 differences over 0.3 eV between those cases, r²SCAN+rVV10 had the right sign in 3, and was off by 0.45 eV (55%) on average. One reference was measured in supercritical CO₂, and one is our slope through two measured rates. No barrier of a metal precursor, or on a nitride, was checked. As a rough test of energies, one molecule's ligand exchanges in r²SCAN+rVV10 released this share of a whole cycle's measured heat, which includes the film's condensation: 72% for Al₂O₃. These checks, and any counts of repeated searches, are from calculations in our DFT code, another code. On our DFT code's structures for 81 cases, VASP's barriers and energies differed from that code's by a mean 0.016 eV in r²SCAN+rVV10 (1.4% of their mean size), by 0.009 eV or less in HSE06-D3(BJ) and RPBE (under 1%), and by 0.031 eV in rev-vdW-DF2 (3%). In the 38 quickest of 64 cases that were repeated whole, r²SCAN+rVV10's values differed by a median 0.013 eV (1%). But three of those searches ended with another path or site, and had values up to fourfold, or 1.5 eV, apart.", "In 97 random steps of this kind, searched with one potential, a second search with twice the tries found a path more than 0.1 eV lower, or one with no barrier, in 16, where barriers averaged 0.9 eV. Three slower ones hadn't ended, and neither search can find a mechanism that wasn't among its routes.", "In our DFT code, a finer k-mesh moved barriers and reaction energies by under 0.01 eV on average (under 1%), and by 0.17 eV at most.", "Energies are electronic ones, extrapolated to no smearing, with no zero-point, thermal or entropy terms and no spin–orbit coupling. They hold for this slab and coverage, and the slab's size wasn't varied for this case."], "doubts": ["Some of these results are doubtful; see the notes after them."], "reacting_bonds": {"site_and_mechanism": "at an NH bonded to two Si, with the proton of a neighbour, an NH₂ bonded to one Si", "bonds_to_form": ["H145–C160", "Al159–N104"], "bonds_to_break": ["N141–H145", "Al159–C160"], "pairs_that_the_search_drew_together": ["H127–N141"], "bonds_free_to_break_or_stay": ["N104–H127"]}, "outcome": "One saddle was found on the path.", "values": [{"quantity": "barrier", "definition": "The energy of the saddle less that of the surface before the step. The path itself starts 0.66 eV above the latter, and no barrier between those two was calculated.", "eV": {"r²SCAN+rVV10": 1.02, "HSE06-D3(BJ)": 1.03, "rev-vdW-DF2": 0.99, "RPBE": 0.79, "ωB97M-V on a cluster": 1.18}, "agreement": "The slab's 3 methods with dispersion span 0.04 eV, or 4% of r²SCAN+rVV10's value.", "zero_point_term_to_add_eV": {"r²SCAN+rVV10": -0.11}}, {"quantity": "reverse barrier", "definition": "The energy of the saddle less that of the path's end.", "eV": {"r²SCAN+rVV10": 1.16, "HSE06-D3(BJ)": 1.16, "rev-vdW-DF2": 1.25, "RPBE": 1.6, "ωB97M-V on a cluster": 1.34}, "agreement": "The slab's 3 methods with dispersion span 0.09 eV, or 8% of r²SCAN+rVV10's value.", "zero_point_term_to_add_eV": {"r²SCAN+rVV10": -0.07}}, {"quantity": "reaction energy", "definition": "The energy of the products apart less that of the surface before the step. It's negative where the step releases energy. The surface after was relaxed from this path's end, and may not be in its lowest form.", "eV": {"r²SCAN+rVV10": 0.03, "HSE06-D3(BJ)": 0.04, "rev-vdW-DF2": -0.12, "RPBE": -0.96, "ωB97M-V on a cluster": 0.0}, "agreement": "The slab's 3 methods with dispersion disagree on the sign, and span 0.16 eV.", "zero_point_term_to_add_eV": {"r²SCAN+rVV10": -0.06}}, {"quantity": "reaction energy to the lowest product found", "definition": "The same equation's energy, to the lowest product of a separate search over sites and conformers, which a learned potential proposed and DFT relaxed. No path to that product was calculated. This case's series take this value. Its route or site, before it relaxed: at an NH₂ bonded to one Al and one Si, with that group's own hydrogen. In it N152 is bonded to H155, Si93 and Al159; Al159 is bonded to O167, N152, N101, N142 and Si89.", "eV": {"r²SCAN+rVV10": -0.47, "HSE06-D3(BJ)": -0.48, "rev-vdW-DF2": -0.5, "RPBE": -1.36}, "agreement": "The slab's 3 methods with dispersion agree on the sign, and span 0.03 eV, or 6% of r²SCAN+rVV10's value. RPBE, without dispersion, has the same sign as r²SCAN+rVV10."}, {"quantity": "reaction energy before anything leaves", "definition": "The energy of the path's end less that of the surface before the step.", "eV": {"r²SCAN+rVV10": -0.13, "HSE06-D3(BJ)": -0.13, "rev-vdW-DF2": -0.26, "RPBE": -0.81, "ωB97M-V on a cluster": -0.16}, "agreement": "The slab's 3 methods with dispersion agree on the sign, and span 0.13 eV, or 100% of r²SCAN+rVV10's value. RPBE, without dispersion, has the same sign as r²SCAN+rVV10.", "zero_point_term_to_add_eV": {"r²SCAN+rVV10": -0.04}}, {"quantity": "desorption energy of what leaves", "definition": "The energy of the products apart less that of the path's end. It includes the surface's relaxation afterwards, and no barrier to it was searched for.", "eV": {"r²SCAN+rVV10": 0.17, "HSE06-D3(BJ)": 0.17, "rev-vdW-DF2": 0.14, "RPBE": -0.15, "ωB97M-V on a cluster": 0.16}, "agreement": "The slab's 3 methods with dispersion agree on the sign, and span 0.03 eV, or 18% of r²SCAN+rVV10's value. RPBE, without dispersion, has the opposite sign to r²SCAN+rVV10.", "zero_point_term_to_add_eV": {"r²SCAN+rVV10": -0.02}}], "rate_constants": {"about": "log₁₀ of rates in s⁻¹ over one saddle at one site, by harmonic transition-state theory. Each takes its method's energies, and r²SCAN+rVV10's quantum vibrations of the atoms that the zero-point terms cover, with those under 50 cm⁻¹ raised to that. The spread is that of the methods with dispersion. It isn't the whole error, since tunnelling, other paths, anharmonic motion and the other atoms' entropy are left out. None is given where a barrier is too low for the theory, or from a molecule that the method binds by under 3kT. They haven't been checked against measurements, and aren't rates of growth or etching.", "tables": [{"of": "From the surface before the step over the saddle.", "rates": [{"celsius": 100, "log10_per_second": {"r²SCAN+rVV10": 0.6, "HSE06-D3(BJ)": 0.5, "rev-vdW-DF2": 1.1, "RPBE": 3.8, "ωB97M-V on a cluster": -1.5}, "spread_in_decades": 2.6}, {"celsius": 200, "log10_per_second": {"r²SCAN+rVV10": 3.3, "HSE06-D3(BJ)": 3.2, "rev-vdW-DF2": 3.7, "RPBE": 5.8, "ωB97M-V on a cluster": 1.6}, "spread_in_decades": 2.1}, {"celsius": 300, "log10_per_second": {"r²SCAN+rVV10": 5.0, "HSE06-D3(BJ)": 5.0, "rev-vdW-DF2": 5.3, "RPBE": 7.1, "ωB97M-V on a cluster": 3.6}, "spread_in_decades": 1.7}, {"celsius": 400, "log10_per_second": {"r²SCAN+rVV10": 6.2, "HSE06-D3(BJ)": 6.2, "rev-vdW-DF2": 6.5, "RPBE": 8.0, "ωB97M-V on a cluster": 5.1}, "spread_in_decades": 1.4}]}, {"of": "Backwards from the path's end over the saddle. The molecule can desorb instead, so this doesn't rank gases by how readily they react.", "rates": [{"celsius": 100, "log10_per_second": {"r²SCAN+rVV10": -4.0, "HSE06-D3(BJ)": -4.1, "rev-vdW-DF2": -5.3, "RPBE": null, "ωB97M-V on a cluster": -6.5}, "spread_in_decades": 2.5}, {"celsius": 200, "log10_per_second": {"r²SCAN+rVV10": -1.1, "HSE06-D3(BJ)": -1.1, "rev-vdW-DF2": null, "RPBE": null, "ωB97M-V on a cluster": -3.0}}]}]}, "notes": ["HSE06-D3(BJ)'s exact exchange is on VASP's coarser grid (PRECFOCK = Fast). "], "states": {"about": "All of these are r²SCAN+rVV10's, unless a key names another method. An atom's number is its place in the cell, and a bonded neighbour is any atom within about 1.3 times the sum of the covalent radii, which at a saddle can be a mere contact. Energies count from the surface before the step, with any arriving gas far away. An imaginary wavenumber is from DFT's curvature along a direction that the optimiser's model gave, so its size is roughly a lower limit. Stiff vibrations are the harmonic ones above 1300 cm⁻¹, of the atoms around the reacting bonds alone. A slab's gap and edges are those of the whole thin slab at its k-points, surface states and underside included, so they aren't the material's own. Where a molecule has no bound empty level, its LUMO is a state of its box. The dipole is the whole cell's, and is positive where its positive end is on top. Bader's charges are from VASP's smooth valence density, in basins that critic2 found, and in tests lay up to 0.23 e from those of our DFT code (about 6% of Si's, and 10% of H's). ", "in_order": [{"state": "the surface before the step", "is": "a minimum", "energy_eV": 0.0, "lengths_Å": {"H145–C160": 4.92, "Al159–N104": 3.83, "N141–H145": 1.02, "Al159–C160": 2.0, "H127–N141": 2.77, "N104–H127": 1.02}, "bonded_neighbours_Å": {"N104": "H127 1.02, Si91 1.72, Si68 1.72", "H127": "N104 1.02", "N141": "H147 1.02, H145 1.02, Si88 1.71", "H145": "N141 1.02", "Al159": "O167 1.80, N101 1.88, N152 2.19, N133 2.26, C160 2.00", "C160": "H163 1.10, H161 1.10, H162 1.10, Al159 2.00"}, "bader_charges_e": {"N104": -2.02, "H127": 0.46, "N141": -1.69, "H145": 0.48, "Al159": 2.42, "C160": -0.55}, "gap_eV": {"r²SCAN+rVV10": 3.82, "HSE06-D3(BJ)": 4.31}, "band_edges_from_the_vacuum_eV": {"r²SCAN+rVV10": {"highest_filled": -4.58, "lowest_empty": -0.76}, "HSE06-D3(BJ)": {"highest_filled": -5.18, "lowest_empty": -0.87}}, "dipole_e_Å": 0.47}, {"state": "the path's start", "is": "a minimum", "energy_eV": 0.66, "lengths_Å": {"H145–C160": 1.93, "Al159–N104": 1.92, "N141–H145": 1.04, "Al159–C160": 2.02, "H127–N141": 1.06, "N104–H127": 3.78}, "other_bonds_since_the_reactants": "N101–H136 formed, and N101–Al159, N133–H136 and N152–Al159 parted"}, {"state": "the saddle", "is": "a saddle", "energy_eV": 1.02, "lengths_Å": {"H145–C160": 1.39, "Al159–N104": 1.86, "N141–H145": 1.35, "Al159–C160": 2.14, "H127–N141": 1.03, "N104–H127": 3.93}, "angles_deg": {"N141–H145–C160": 152, "Al159–C160–H145": 72, "C160–Al159–N104": 119, "H127–N104–Al159": 77}, "imaginary_wavenumber_per_cm": 1110, "bonded_neighbours_Å": {"N104": "Si91 1.71, Si68 1.73, Al159 1.86", "H127": "N141 1.03", "N141": "H147 1.02, H127 1.03, H145 1.35, Si88 1.79", "H145": "N141 1.35, C160 1.39", "Al159": "O167 1.74, N133 1.80, N104 1.86, C160 2.14", "C160": "H161 1.09, H162 1.09, H163 1.10, H145 1.39, Al159 2.14"}, "bader_charges_e": {"N104": -2.32, "H127": 0.49, "N141": -1.55, "H145": 0.38, "Al159": 2.42, "C160": -0.56}, "gap_eV": {"r²SCAN+rVV10": 3.78, "HSE06-D3(BJ)": 4.25}, "dipole_e_Å": 0.5, "other_bonds_since_the_reactants": "N101–H136 formed, and N101–Al159, N133–H136 and N152–Al159 parted"}, {"state": "the path's end", "is": "a minimum", "energy_eV": -0.13, "lengths_Å": {"H145–C160": 1.09, "Al159–N104": 1.8, "N141–H145": 3.12, "Al159–C160": 4.17, "H127–N141": 1.02, "N104–H127": 3.57}, "bonded_neighbours_Å": {"N104": "Si91 1.68, Si68 1.69, Al159 1.80", "H127": "N141 1.02", "N141": "H147 1.02, H127 1.02, Si88 1.81, Al159 2.23", "H145": "C160 1.09", "Al159": "O167 1.74, N104 1.80, N133 1.85, N141 2.23", "C160": "H163 1.09, H145 1.09, H162 1.09, H161 1.09"}, "bader_charges_e": {"N104": -2.34, "H127": 0.49, "N141": -1.72, "H145": -0.05, "Al159": 2.42, "C160": 0.03}, "gap_eV": {"r²SCAN+rVV10": 3.68, "HSE06-D3(BJ)": 4.2}, "dipole_e_Å": 0.59, "other_bonds_since_the_reactants": "N101–H136 and N141–Al159 formed, and N101–Al159, N133–H136 and N152–Al159 parted"}, {"state": "the surface after the step", "is": "a minimum", "lengths_Å": {"Al159–N104": 1.8, "H127–N141": 1.02, "N104–H127": 3.57}, "stiff_vibrations_per_cm": [1532, 3341, 3359, 3468], "bonded_neighbours_Å": {"N104": "Si91 1.68, Si68 1.69, Al159 1.80", "H127": "N141 1.02", "N141": "H147 1.02, H127 1.02, Si88 1.81, Al159 2.23", "Al159": "O167 1.74, N104 1.80, N133 1.85, N141 2.23"}, "bader_charges_e": {"N104": -2.34, "H127": 0.48, "N141": -1.72, "Al159": 2.42}, "gap_eV": {"r²SCAN+rVV10": 3.7, "HSE06-D3(BJ)": 4.22}, "band_edges_from_the_vacuum_eV": {"r²SCAN+rVV10": {"highest_filled": -4.45, "lowest_empty": -0.75}, "HSE06-D3(BJ)": {"highest_filled": -5.04, "lowest_empty": -0.82}}, "dipole_e_Å": 0.58, "other_bonds_since_the_reactants": "N101–H136 and N141–Al159 formed, and N101–Al159, N133–H136 and N152–Al159 parted"}, {"state": "the leaving gas", "is": "a molecule of CH₄", "lengths_Å": {"H145–C160": 1.09}, "bonded_neighbours_Å": {"H145": "C160 1.09", "C160": "H162 1.09, H163 1.09, H161 1.09, H145 1.09"}, "bader_charges_e": {"H145": 0.01, "C160": 0.06}, "homo_lumo_gap_eV": {"r²SCAN+rVV10": 9.67, "HSE06-D3(BJ)": 10.15}}]}, "structures": {"about": "Positions in Å of the reacting groups and the atoms that hold them, with the vacuum along +z. The slab is periodic in its plane, so two bonded atoms may be printed a cell apart. The minima and saddles are r²SCAN+rVV10's.", "the path's start": "Si68 2.63 7.38 11.65; Si88 3.84 3.97 12.91; Si91 1.13 5.18 13.02; N104 2.15 6.55 13.09; H127 5.54 5.13 14.02; N133 2.11 9.06 14.44; N141 4.61 4.74 14.37; H145 4.12 5.57 14.78; H147 4.76 4.07 15.11; Al159 2.36 7.32 14.84; C160 4.10 7.17 15.85; H161 5.07 7.33 15.37; H162 4.18 6.36 16.58; H163 3.93 8.07 16.46; O167 1.34 6.70 16.13", "the saddle": "Si68 2.64 7.38 11.63; Si88 3.86 4.01 12.96; Si91 1.12 5.16 13.01; N104 2.13 6.54 13.05; H127 5.47 4.94 14.35; N133 2.13 9.04 14.43; N141 4.46 4.80 14.44; H145 4.08 6.02 14.89; H147 4.28 4.19 15.23; Al159 2.34 7.28 14.74; C160 4.22 7.11 15.73; H161 5.21 7.40 15.36; H162 4.32 6.50 16.63; H163 3.79 8.05 16.10; O167 1.52 6.64 16.14", "the path's end": "Si68 2.64 7.37 11.54; Si88 3.82 4.12 12.99; Si91 1.07 5.15 12.96; N104 2.07 6.50 12.87; H127 5.16 5.49 14.35; N133 2.35 8.79 14.35; N141 4.16 5.27 14.35; H145 6.58 5.94 16.19; H147 3.92 4.86 15.25; Al159 2.74 6.98 14.47; C160 5.99 6.37 17.00; H161 6.66 6.83 17.73; H162 5.41 5.58 17.48; H163 5.31 7.12 16.61; O167 2.46 6.43 16.10"}, "notes_on_the_results": {"doubts": ["The path's start lies 0.66 eV above the surface before the step. No path up to it was converged, so a higher saddle may lie there.", "A rough scan along part of the path rose 0.62 eV above every state that is given. Scans can overshoot, but a higher saddle may have been missed.", "By the path's start, N133–H136 parted too. The equation doesn't show that, and the energies include it.", "The path starts where N104–H127 parted already. No path up to there was converged, so a higher saddle may come first."]}, "run_times": ["search for the lowest product with the learned potential PET-MAD and D3(BJ), 2 runs (174 to 179 atoms): 1,085 to 1,093 s each on 16 vCPUs (AMD EPYC).", "first guesses at the step's saddles with the learned potential PET-MAD and D3(BJ), 2 runs (174 to 179 atoms): 849 to 1,036 s each on 16 vCPUs (AMD EPYC).", "relaxations with a learned potential, and not DFT, 2 runs (169 to 174 atoms): 24 to 59 s each on one shared H100.", "checks of the proposed structures with the learned potential PET-MAD and D3(BJ), 3 runs (174 to 179 atoms): 55 to 129 s each on 8 vCPUs (AMD EPYC, Intel Xeon).", "search for the step's paths with the learned potential PET-MAD and D3(BJ) (174 atoms): 10,874 s on 16 vCPUs (AMD EPYC).", "searches for saddles and their ends with a learned potential, and not DFT, 3 runs (174 atoms): 20 to 395 s each on one shared H100.", "single points of a molecule or a capped cluster in HSE06-D3(BJ), ωB97M-V, r²SCAN+rVV10, in a triple-zeta basis, in PySCF, 4 runs (42 to 47 atoms): 397 to 569 s each on 32 vCPUs (AMD EPYC, Intel Xeon).", "single points of a molecule or a capped cluster in HSE06-D3(BJ), ωB97M-V, r²SCAN+rVV10, in a triple-zeta basis, in PySCF (5 atoms): 18 s on 8 vCPUs (Intel Xeon)."]}